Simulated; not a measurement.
{"formula": "La4Mg3In", "space_group": "R-3m", "property": "orbital make-up of the electronic states", "method": {"name": "r²SCAN, with Löwdin's projections of the states", "program": "our DFT code", "known_error": "In our tests on 61 crystals, our DFT code and VASP agreed within 0.05 eV on a centre and 1 point on a share nine times in ten, but another choice of orbitals often changes a share by 10 to 60% of itself, and typically moves a centre by 0.1 eV, or by 0.3 for an early metal's d and 0.7 for a metal's p."}, "notes": ["Our DFT code projects the states on free atoms' orbitals, made orthogonal by Löwdin's method, and our own script averages over energy, so counts and shares are approximate.", "A shell's centre is the mean energy of the middle 80% of its filled states, over all its element's atoms, and its marks are the means around their 10% and 90% points. Its count includes its share of the bonds, so a formally empty shell has one too.", "Energies are from the Fermi level, and states are counted down to −12 eV, or −17 for La 5d, In 5s and In 5p. A shell may have gaps between its marks, so its centre is a mean and needn't be a level. Weight in a distant band can pull a mark far out, and the centre too.", "Densities of states are of both spins, and are converged to about 5%, except beside narrow peaks and in dips. Those at the Fermi level are averaged over about 0.1 eV, so beside a steep edge they take in its tail.", "The rest of the states lies in shells that aren't named, such as most elements' outer s, or in no orbital, as between the atoms. Most metals' empty p shells aren't projected on, so their neighbours' counts and shares take in part of that weight.", "The d shell of La is wide enough to take in part of the neighbours' states, so its weight in the filled states and at the Fermi level can be too high.", "The f shell of La is empty in the free atom, so its count is mixed in from other states, and its weight in the filled states and at the Fermi level depends much on the projection.", "These states are calculated without spin–orbit coupling, which would split In 5p."], "structure": {"cell": {"a": 5.609, "c": 27.525}, "sites": [["La", "6c", 0, 0, 0.1252], ["La", "6c", 0, 0, 0.3753], ["Mg", "3a", 0, 0, 0], ["Mg", "6c", 0, 0, 0.2523], ["In", "3b", 0, 0, 0.5]], "relaxed_in": "r²SCAN", "starting_structure": "a calculated one from the Alexandria database"}, "values": {"filled_shells": {"La 5d": {"electrons_per_atom": 2.6, "centre_eV": -1.19, "lower_mark_eV": -3.1, "upper_mark_eV": -0.2}, "La 4f": {"electrons_per_atom": 0.1, "centre_eV": -0.71, "lower_mark_eV": -2.0, "upper_mark_eV": -0.1}, "In 5s": {"electrons_per_atom": 1.2, "centre_eV": -5.34, "lower_mark_eV": -5.8, "upper_mark_eV": -3.9}, "In 5p": {"electrons_per_atom": 2.3, "centre_eV": -1.37, "lower_mark_eV": -2.9, "upper_mark_eV": -0.4}}, "states_at_the_fermi_level_per_eV_per_atom": 1.14, "mean_states_per_eV_per_atom_in_ranges_from_the_fermi_level": {"−1.5 to 0 eV": 0.92, "−0.3 to 0 eV": 0.96, "0 to 0.3 eV": 0.98, "0 to 1.5 eV": 1.11}, "shares_at_the_fermi_level_percent": {"La 5d": 70, "In 5p": 7, "La 4f": 6, "the rest": 16}, "states_at_the_fermi_level_per_eV_per_atom_of_its_element": {"La 5d": 1.59, "La 4f": 0.14, "In 5s": 0.023, "In 5p": 0.68}}, "ground_state": {"method": "r²SCAN", "program": "our DFT code", "energy_above_hull_meV_per_atom": 12, "magnetic_order": "none"}, "notes_on_the_results": {"notes": ["Within 1.5 eV of the Fermi level the density of states, per eV and atom and averaged over about 0.1 eV, is highest (2.07) at the upper end of that range. Within 1.5 eV of the Fermi level it is lowest (0.29) at +0.55 eV."]}, "run_times": {"this_property": ["Our DFT code, r²SCAN single point with density of states (8 atoms, 8×8×8 k-mesh, 14×14×14 k-mesh for the density of states): 27 s on 16 vCPUs (AMD EPYC)."]}}